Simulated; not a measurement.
{"formula": "ThRhAl", "space_group": "P-62m", "property": "optical response and colour of a metal", "method": {"name": "r²SCAN", "program": "dft", "known_error": "In our tests on 21 metals, its reflectance near 633 nm missed the measured one by 4 percentage points in the median, but by 19 to 28 in copper, TiN and AuAl₂, and in an earlier test by 38 in VN."}, "notes": ["The spectrum is that of independent particles, without local fields or spin–orbit coupling. The free electrons' damping isn't calculated, but taken as 0.1 eV. The transitions between bands are smeared by 0.1 eV, and their lifetimes, which would smooth peaks and dips, are left out.", "A reflectance is a flat surface's at normal incidence, and the colour is that of its mirror reflection in daylight. They and ε are means over polarisations. The film is free-standing and has that mean ε, and the sunlight is AM1.5G. The sphere is far smaller than the wavelength, and a value for a range is a mean over photon energy.", "The lowest plasmon is taken as the first energy at which ε₁ rises through zero with an ε₂ under 2, or under 5 if that zero is sharp. The strongest peak of energy loss can lie far higher. Over 8 eV ε₁ often grazes zero, so the plasmon can be many eV wide, and another zero could have counted. Its energy hasn't been tested against measurement."], "structure": {"cell": {"a": 7.157, "c": 4.163}, "sites": [["Th", "3f", 0.4204, 0, 0], ["Rh", "1a", 0, 0, 0], ["Rh", "2d", "1/3", "2/3", 0.5], ["Al", "3g", 0.7732, 0, 0.5]], "relaxed_in": "r²SCAN", "starting_structure": "a calculated one from the Materials Project"}, "values": {"unscreened_plasma_energy_of_free_electrons_eV": 3.29, "least_unscreened_plasma_energy_over_polarisations_eV": 2.8, "polarisation_of_plasmon_and_onset": "along c", "lowest_plasmon_eV": 15.09, "interband_onset_eV": null, "reflectance_percent": {"450 nm": 49, "550 nm": 50, "633 nm": 56, "650 nm": 57}, "permittivity_at_633_nm": {"ε1": -2.7, "ε2": 19}, "interband_ε2": {"0.5 eV": 88, "0.75 eV": 53, "1 eV": 37, "1.25 eV": 30, "1.5 eV": 30, "2 eV": 18, "3 eV": 16, "5 eV": 10}, "plasmonic_quality_−ε1/ε2_at_633_nm": 0.14, "colour_CIELAB": {"L*": 76, "a*": 4, "b*": 3, "C*": 5}, "sunlight_absorbed_by_an_opaque_piece_percent": 42, "daylight_through_a_10_nm_film_percent": 27, "width_of_hyperbolic_range_eV": 0.0, "absorption_of_a_small_sphere_in_water_um2_per_um3": {"400 to 700 nm": 15, "700 to 1350 nm": 4.9}, "mean_interband_ε2_from_800_to_2500_nm": 44}, "ground_state": {"method": "r²SCAN", "program": "dft", "energy_above_hull_meV_per_atom": 0, "magnetic_order": "none"}, "notes_on_the_results": {"notes": ["The free electrons' plasma energy is 3.29 eV (2.8 across c and 4.1 along c). The plasmon is given for light polarised along c, where the crystal conducts best. That polarisation's ε₁ first rises through zero at 1.61 eV, but with an ε₂ of 20 that is too damped to count as a plasmon. The lowest zero that is sharp, or has little loss, is the plasmon at 15.09 eV.", "For light polarised along c, the ε₂ of the transitions between bands is already over 1 at 0.3 eV, the lowest energy that is looked at, so no onset is given. A clear window, in which it stays under 1 just above the plasmon, is looked for only where the plasmon lies under 5 eV.", "At 633 nm, depending on the polarisation, it reflects 55% across c and 58% along c, a contrast of 4 points by the unrounded values.", "The absorption of a small sphere of it in water has no strong, clear peak between 0.5 and 5 eV, but rises to 53 μm² per μm³ by 5 eV. The sphere's plasmon needs ε₁ near −3.5 and a small ε₂.", "From 4.09 eV to 4.62 eV, ε₁ is negative for one polarisation and positive for another, and that is the widest of several such stretches. But to count as hyperbolic it has to be larger in size than ε₂ in both, and no such range is 0.05 eV wide. Within that stretch it comes nearest at 4.44 eV, where ε is −3.4 + 13i across c and 2.1 + 12i along c."]}, "run_times": {"this_property": ["r²SCAN single point with independent-particle optics (9 atoms, 396 k-points, 105 empty bands): 72 min on 4 vCPUs (AMD EPYC)."]}}